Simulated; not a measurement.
{"formula": "MgFeGa4O8", "space_group": "Cm", "property": "Bader charges", "method": {"name": "r²SCAN+U (U = 2.5 eV on Fe), with Bader's analysis of the density", "program": "our DFT code", "known_error": "In our tests on over 100 crystals, our DFT code's and VASP's mean charges of an element differed by 0.01 e in the median, and by about 0.3 e at most, in perchlorates, where our DFT code's match a calculation with all the electrons."}, "notes": ["Sites are numbered by element in the order of the structure's list, and are given only where an element's atoms differ by 0.05 e or more.", "A Bader charge is not an oxidation state: in a salt it's usually smaller, and in an alloy it also counts how the atoms share the space.", "Our own script averages the atoms' charges, and gives any maximum of the density on a bond between two like atoms of a non-metal or metalloid to those atoms.", "The remaining notes are on the crystal's structure and ground state.", "In our tests on oxides, the gap in r²SCAN with a U missed measured ones by 0.5 eV on average, and was about as often too wide as too narrow.", "r²SCAN+U can choose the wrong magnetic order, or give one to a crystal that really has none.", "With a U, an order of the d orbitals can distort a crystal far more than it really does."], "structure": {"cell": {"a": 10.239, "b": 5.908, "c": 5.887, "beta": 124.94}, "sites": [["Mg", "2a", 0, 0, 0], ["Fe", "2a", 0.377, 0, 0.1314], ["Ga", "2a", 0.3757, 0, 0.6394], ["Ga", "2a", 0.7585, 0, 0.2763], ["Ga", "4b", 0.1313, 0.2439, 0.6383], ["O", "2a", 0.1277, 0, 0.8536], ["O", "2a", 0.1382, 0, 0.4096], ["O", "2a", 0.6228, 0, 0.8728], ["O", "2a", 0.6301, 0, 0.4102], ["O", "4b", 0.3627, 0.2349, 0.8576], ["O", "4b", 0.3898, 0.2407, 0.407]], "relaxed_in": "r²SCAN+U (U = 2.5 eV on Fe)", "starting_structure": "a calculated one from the Alexandria database"}, "values": {"mean_charges_e": {"Mg": 1.75, "Fe": 1.45, "Ga": 1.97, "O": -1.39}, "charges_of_unlike_sites_e": {"Ga1": 1.99, "Ga2": 1.92, "Ga3": 1.99, "O1": -1.43, "O2": -1.43, "O3": -1.33, "O4": -1.34, "O5": -1.43, "O6": -1.34}, "mean_basin_volumes_Å3": {"Mg": 5.1, "Fe": 8.8, "Ga": 7.6, "O": 12.7}}, "ground_state": {"method": "r²SCAN+U", "program": "our DFT code", "energy_above_hull_meV_per_atom": 46, "magnetic_order": "antiferromagnetic"}, "notes_on_the_results": {"notes": ["The remaining notes are on the crystal's structure and ground state.", "The crystal's structure is within 0.1 Å of space group R3m.", "The crystal's relaxation began in space group R3m with 14 atoms in the primitive cell, and didn't keep that symmetry."]}, "run_times": {"this_property": ["Our DFT code, r²SCAN+U single point with Bader charges (28 atoms, 160 k-points, spin-polarised): 2.0 min on 16 vCPUs (AMD EPYC)."]}}